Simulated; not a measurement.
{"formula": "KH2PO4", "space_group": "Fdd2", "property": "spontaneous polarisation and its reversal", "method": {"name": "r²SCAN, by the Berry phase along a path from a relaxed non-polar structure, at 0 K", "program": "The DFT code, with our own scripts for that structure, the path, the branch and the barrier", "known_error": "In our only test against measurement of a route that moves protons, the tilting of thiourea's molecules, the polarisation was 1.9 times the measured one, and in ice a route that passes them between molecules gave one opposite to the molecules' own dipoles."}, "notes": ["The polarisation is the change from the reference, a non-polar structure halfway to the reversed crystal, on the one branch that the Berry phase follows over 5 points of a path from there to the crystal, which are interpolated and not relaxed. It is the charge that this route carries, and one that moves other atoms, or turns whole molecules, can give another size or the opposite sign.", "Protons move on this route. One that turns whole molecules or groups right over isn't tried, and may be far easier, with a polarisation of another size or the opposite sign.", "The reference was relaxed with its symmetry held, and is given with its own axes, origin and order of sites.", "The reference is the top of the path. Another route could be easier.", "The ideal field comes from the path's steepest slope of the energy against the polarisation, with the whole crystal turning over at once. Real crystals switch at far lower fields, by moving the walls between domains, if they don't break down first.", "Of six far references that were found, DFT was given only the two that a learned potential, PET-OMat, chose after relaxing each itself. No value here is the potential's.", "The remaining notes are on the crystal's structure and ground state.", "The gap in r²SCAN is typically 20 to 30% too narrow, by our tests."], "caution": "Some of these results are doubtful; see the notes after them.", "values": {"spontaneous_polarisation_μC_per_cm2": 6.2, "switching_barrier_upper_bound_meV_per_atom": 9.8, "polar_well_depth_upper_bound_meV_per_atom": 9.8, "ideal_switching_field_upper_bound_MV_per_cm": 30.8, "its_components_along_the_axes_μC_per_cm2": {"c": -6.2}, "quanta_between_branches_μC_per_cm2": {"c": 57.5}, "shifts_along_the_polarisation_Å": {"K": -0.06, "H": 0.0, "P": 0.08, "O1": 0.0, "O2": 0.0}, "reference_band_gap_eV": 6.45, "reference_energy_above_the_crystal_meV_per_atom": 9.8, "reference_structure": {"space_group": "I-42d", "cell": {"a": 7.401, "c": 6.93}, "sites": [["K", "4a", 0, 0, 0], ["H", "8d", 0.3544, 0.25, 0.125], ["P", "4b", 0, 0, 0.5], ["O", "16e", 0.0879, 0.6473, 0.8769]]}}, "measured": ["The measured spontaneous polarisation is 5 μC/cm², along c, the saturation value (quoted by Levitskii et al., arXiv:cond-mat/0008314, 2000). In this crystal's measurements, a, b and c should be those of about 10.44, 10.53 and 6.90 Å. They haven't been renamed to suit the calculated cell, which may name its axes otherwise, as may the papers.", "Measured: spontaneous polarisation 5 μC/cm² (orthorhombic, single crystal, 100 K).", "Measured: spontaneous polarisation 4.95 μC/cm² (maximum, far below Curie point).", "Measured: spontaneous polarisation 4.7 μC/cm² (orthorhombic)."], "structure": {"cell": {"a": 10.597, "b": 10.522, "c": 6.948}, "sites": [["K", "8a", 0, 0, 0], ["H", "16b", 0.0351, 0.184, 0.6171], ["P", "8a", 0, 0, 0.4805], ["O", "16b", 0.034, 0.3851, 0.1184], ["O", "16b", 0.1161, 0.0343, 0.3652]], "relaxed_in": "r²SCAN", "starting_structure": "a measured one from the Crystallography Open Database"}, "ground_state": {"method": "r²SCAN", "program": "dft", "energy_above_hull_meV_per_atom": 0, "magnetic_order": "none"}, "notes_on_the_results": {"notes": ["The shifts of the crystal's sites run from the reference to the crystal, and are measured from the mean of the O atoms. The largest shift in any direction is 0.23 Å, of H.", "The path has a gap at every point that was calculated.", "The search went on to far references, which take a large shear, or a shift of over 1.2 Å for some atom or 0.56 Å as a root mean square. Their paths' values are printed only for comparison, since a real crystal may well not switch by so long a route.", "A far one, in space group Fddd, lies 411 meV per atom above the crystal. Its unrelaxed path's barrier is 411 meV per atom, and it carries 22.5 μC/cm²."]}, "run_times": {"this_property": ["r²SCAN relaxation, 3 runs (16 atoms, 45 k-points): from 9 s (2 steps) to 20 s (12 steps) on 4 vCPUs (AMD EPYC), summing to 44 s.", "r²SCAN relaxation, 2 runs (16 atoms, 45 k-points): 4 s (2 steps) and 17 s (25 steps) on 16 vCPUs (AMD EPYC).", "r²SCAN single point, 2 runs (16 atoms): 15 s (192 k-points) and 15 s (6×6×6 k-mesh) on 4 vCPUs (AMD EPYC).", "r²SCAN single point (16 atoms, 200 k-points): 9 s on 16 vCPUs (AMD EPYC).", "r²SCAN single point with band energies, 4 runs (16 atoms, 45 k-points): from 9 s (bands at 4 k-points) to 16 s (bands at 36 k-points) on 4 vCPUs (AMD EPYC), summing to 48 s.", "r²SCAN single point with Berry-phase polarisation, 15 runs (16 atoms, 4×4×4 k-mesh): 15 to 21 s each on 4 vCPUs (AMD EPYC), summing to 4.7 min.", "The learned potential PET-OMat, screening of polarisation-switching paths (16 atoms, 6 paths): 40 s on 4 vCPUs (AMD EPYC).", "Together these used 37 vCPU-minutes."]}}